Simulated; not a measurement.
{"formula": "MgRh3In2", "space_group": "Cmmm", "property": "orbital make-up of the electronic states", "method": {"name": "r²SCAN, with Löwdin's projections of the states", "program": "our DFT code", "known_error": "In our tests on 61 crystals, our DFT code and VASP agreed within 0.05 eV on a centre and 1 point on a share nine times in ten, but another choice of orbitals often changes a share by 10 to 60% of itself, and typically moves a centre by 0.1 eV, or by 0.3 for an early metal's d and 0.7 for a metal's p."}, "notes": ["Our DFT code projects the states on free atoms' orbitals, made orthogonal by Löwdin's method, and our own script averages over energy, so counts and shares are approximate.", "A shell's centre is the mean energy of the middle 80% of its filled states, over all its element's atoms, and its marks are the means around their 10% and 90% points. Its count includes its share of the bonds, so a formally empty shell has one too.", "Energies are from the Fermi level, and states are counted down to −12 eV, or −17 for In 5s and In 5p. A shell may have gaps between its marks, so its centre is a mean and needn't be a level. Weight in a distant band can pull a mark far out, and the centre too.", "Densities of states are of both spins, and are converged to about 5%, except beside narrow peaks and in dips. Those at the Fermi level are averaged over about 0.1 eV, so beside a steep edge they take in its tail.", "The rest of the states lies in shells that aren't named, such as most elements' outer s, or in no orbital, as between the atoms. Most metals' empty p shells aren't projected on, so their neighbours' counts and shares take in part of that weight.", "These states are calculated without spin–orbit coupling, which would split In 5p."], "structure": {"cell": {"a": 4.485, "b": 13.451, "c": 6.315}, "sites": [["Mg", "4i", 0, 0.1687, 0], ["Rh", "4k", 0, 0, 0.2493], ["Rh", "8n", 0, 0.3332, 0.2487], ["In", "2b", 0.5, 0, 0], ["In", "2c", 0.5, 0, 0.5], ["In", "4j", 0, 0.1669, 0.5]], "relaxed_in": "r²SCAN", "starting_structure": "a calculated one from the Alexandria database"}, "values": {"filled_shells": {"Rh 4d": {"electrons_per_atom": 8.6, "centre_eV": -2.16, "lower_mark_eV": -3.9, "upper_mark_eV": -1.0}, "In 5s": {"electrons_per_atom": 1.0, "centre_eV": -6.57, "lower_mark_eV": -8.7, "upper_mark_eV": -3.5}, "In 5p": {"electrons_per_atom": 2.1, "centre_eV": -3.72, "lower_mark_eV": -7.1, "upper_mark_eV": -1.2}}, "states_at_the_fermi_level_per_eV_per_atom": 0.25, "mean_states_per_eV_per_atom_in_ranges_from_the_fermi_level": {"−1.5 to 0 eV": 1.03, "−0.3 to 0 eV": 0.31, "0 to 0.3 eV": 0.18, "0 to 1.5 eV": 0.36}, "shares_at_the_fermi_level_percent": {"Rh 4d": 74, "In 5p": 15, "In 5s": 2, "the rest": 9}, "states_at_the_fermi_level_per_eV_per_atom_of_its_element": {"Rh 4d": 0.37, "In 5s": 0.015, "In 5p": 0.11}}, "ground_state": {"method": "r²SCAN", "program": "our DFT code", "energy_above_hull_meV_per_atom": 20, "magnetic_order": "none"}, "notes_on_the_results": {"notes": ["Within 1.5 eV of the Fermi level the density of states, per eV and atom and averaged over about 0.1 eV, is highest (2.22) at −1.30 eV. It stays above half of that from −2.28 to −0.88 eV, which reaches beyond those 1.5 eV. Within 1.5 eV of the Fermi level it is lowest (0.16) at +0.20 eV.", "The remaining notes are on the crystal's structure and ground state.", "The crystal lies 20 meV per atom above another structure of this formula, one built by analogy with a form of ScRh₃In₂, in space group P-3m1."]}, "run_times": {"this_property": ["Our DFT code, r²SCAN single point with density of states (12 atoms, 384 k-points, 2,816-point k-mesh for the density of states): 44 s on 16 vCPUs (AMD EPYC)."]}}